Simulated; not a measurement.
{"formula": "HoPdGa2", "space_group": "Cmcm", "property": "optical response and colour of a metal", "method": {"name": "r²SCAN", "program": "our DFT code", "known_error": "In our tests on 21 metals, its reflectance near 633 nm missed the measured one by 4 percentage points in the median, but by 19 to 28 in copper, TiN and AuAl₂, and in an earlier test by 38 in VN."}, "notes": ["The spectrum is that of independent particles, without local fields or spin–orbit coupling. The free electrons' damping isn't calculated, but taken as 0.1 eV. The transitions between bands are smeared by 0.1 eV, and their lifetimes, which would smooth peaks and dips, are left out.", "A reflectance is a flat surface's at normal incidence, and the colour is that of its mirror reflection in daylight. They and ε are means over polarisations. The film is free-standing and has that mean ε, and the sunlight is AM1.5G. The sphere is far smaller than the wavelength, and a value for a range is a mean over photon energy.", "The 4f electrons of Ho are held in the core, so every transition from or to them is missing.", "The lowest plasmon is taken as the first energy at which ε₁ rises through zero with an ε₂ under 2, or under 5 if that zero is sharp. The strongest peak of energy loss can lie far higher. Over 8 eV ε₁ often grazes zero, so the plasmon can be many eV wide, and another zero could have counted. Its energy hasn't been tested against measurement.", "The remaining notes are on the crystal's structure and ground state.", "Ho is calculated as trivalent, with its 4f electrons held in the core, so their moment and levels are left out. Its PAW file is pslibrary's, regenerated with an added f projector that was set by agreement with VASP."], "structure": {"cell": {"a": 4.393, "b": 10.035, "c": 6.55}, "sites": [["Ho", "4c", 0, 0.089, 0.25], ["Pd", "4c", 0, 0.7995, 0.25], ["Ga", "8f", 0, 0.373, 0.054]], "relaxed_in": "r²SCAN", "starting_structure": "a calculated one from the Materials Project"}, "values": {"unscreened_plasma_energy_of_free_electrons_eV": 4.47, "least_unscreened_plasma_energy_over_polarisations_eV": 4.37, "polarisation_of_plasmon_and_onset": "none, as they are those of the mean ε", "lowest_plasmon_eV": 14.18, "interband_onset_eV": null, "reflectance_percent": {"450 nm": 48, "550 nm": 52, "633 nm": 54, "650 nm": 54}, "permittivity_at_633_nm": {"ε1": -1.8, "ε2": 18}, "interband_ε2": {"0.5 eV": 34, "0.75 eV": 26, "1 eV": 30, "1.25 eV": 32, "1.5 eV": 23, "2 eV": 17, "3 eV": 11, "5 eV": 10}, "plasmonic_quality_−ε1/ε2_at_633_nm": 0.1, "colour_CIELAB": {"L*": 77, "a*": -1, "b*": 4, "C*": 4}, "sunlight_absorbed_by_an_opaque_piece_percent": 43, "daylight_through_a_10_nm_film_percent": 27, "width_of_hyperbolic_range_eV": 0.0, "absorption_of_a_small_sphere_in_water_um2_per_um3": {"400 to 700 nm": 17, "700 to 1350 nm": 5.7}, "mean_interband_ε2_from_800_to_2500_nm": 28}, "ground_state": {"method": "r²SCAN", "program": "our DFT code", "energy_above_hull_meV_per_atom": 0, "magnetic_order_without_4f_moments": "none"}, "notes_on_the_results": {"notes": ["The free electrons' plasma energy is 4.47 eV (4.6 along a, 4.4 along b and 4.4 along c). The mean ε₁ first rises through zero at 0.90 eV, but with an ε₂ of 29 that is too damped to count as a plasmon. The lowest zero that is sharp, or has little loss, is the plasmon at 14.18 eV.", "Up to 8 eV, the mean ε₂ of the transitions between bands has a local peak of 35 at 1.2 eV. It is already over 1 at 0.3 eV, the lowest energy that is looked at, so no onset is given. A clear window, in which it stays under 1 just above the plasmon, is looked for only where the plasmon lies under 5 eV.", "At 633 nm, by axis, ε is 4.0 + 13i along a, −2.9 + 21i along b and −6.6 + 19i along c. Depending on the polarisation, it reflects 43% along a, 57% along b and 60% along c, a contrast of 18 points by the unrounded values.", "The absorption of a small sphere of it in water has no strong, clear peak between 0.5 and 5 eV, but rises to 53 μm² per μm³ by 5 eV. The sphere's plasmon needs ε₁ near −3.5 and a small ε₂.", "From 2.66 eV to 4.75 eV, ε₁ is negative for one polarisation and positive for another, and that is the widest of several such stretches. But to count as hyperbolic it has to be larger in size than ε₂ in both, and no such range is 0.05 eV wide. Within that stretch it comes nearest at 3.96 eV, where ε is 5.2 + 8.6i along a, −2.1 + 8.6i along b and −1.4 + 12i along c."]}, "run_times": {"this_property": ["Our DFT code, r²SCAN single point with independent-particle optics (8 atoms, 480 k-points, 63 empty bands): 15 min on 4 vCPUs (AMD EPYC)."]}}